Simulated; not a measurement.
{"formula": "Pu2Br3Cl", "space_group": "C2/m", "property": "orbital make-up of the electronic states", "method": {"name": "r²SCAN+U (U = 1 eV on Pu), with Löwdin's projections of the states", "program": "dft", "known_error": "We haven't tested it with a U on an f shell, and without a U another choice of orbitals often changes a share by 10 to 60% of itself, and typically moves a centre by 0.1 eV, or by 0.3 for an early metal's d and 0.7 for a metal's p."}, "notes": ["The DFT code projects the states on free atoms' orbitals, made orthogonal by Löwdin's method, and our own script averages over energy, so counts and shares are approximate.", "A shell's centre is the mean energy of the middle 80% of its filled states, over all its element's atoms, and its marks are the means around their 10% and 90% points. Its count includes its share of the bonds, so a formally empty shell has one too.", "Energies are from the valence-band top, and states are counted down to −12 eV, or −17 for Pu 6d, Br 4p and Cl 3p. A shell may have gaps between its marks, so its centre is a mean and needn't be a level. Weight in a distant band can pull a mark far out, and the centre too.", "The U lowers the filled states of the shell that it acts on and raises the empty ones, so these figures depend on its size.", "In reality the 5f states of Pu are much changed by spin–orbit coupling and by correlation, which are left out, so their figures are only a rough guide.", "The shares of the highest filled and the lowest empty state are means over any states that are degenerate with them. Those within 0.3 eV can differ, since a flatter band nearby can outweigh that state.", "The rest of the states lies in shells that aren't named, such as most elements' outer s, or in no orbital, as between the atoms. Most metals' empty p shells aren't projected on, so their neighbours' counts and shares take in part of that weight.", "The d shell of Pu is wide enough to take in part of the neighbours' states, so its weight in the filled states can be too high.", "These states are calculated without spin–orbit coupling, which would split Br 4p.", "The remaining notes are on the crystal's structure and ground state.", "In our tests, r²SCAN+U put plutonium's dihalides, Pu₂Cl₅ and Pu₂Br₅ 40 to 110 meV per atom below mixtures of the metal and the trihalide. That is doubtful, since a study of the phase diagram of Pu and PuCl₃ found no lower chloride (Los Alamos report LADC-5728).", "The ground state's two gaps alone don't show whether spin–orbit coupling has inverted the bands.", "With spin–orbit coupling a gap in r²SCAN+U is usually too narrow, unless the bands are inverted, so it needn't be nearer the real one than the gap without.", "r²SCAN+U can choose the wrong magnetic order, or give one to a crystal that really has none."], "caution": "The crystal's structure or ground state is in some doubt; see the notes after the results.", "values": {"filled_shells": {"Pu 6d": {"electrons_per_atom": 1.1, "centre_eV": -5.76, "lower_mark_eV": null, "upper_mark_eV": -3.6}, "Pu 5f": {"electrons_per_atom": 6.0, "centre_eV": -0.54, "lower_mark_eV": -1.0, "upper_mark_eV": -0.1}, "Br 4p": {"electrons_per_atom": 5.3, "centre_eV": -5.15, "lower_mark_eV": -6.1, "upper_mark_eV": -4.5}, "Cl 3p": {"electrons_per_atom": 5.3, "centre_eV": -6.41, "lower_mark_eV": -7.1, "upper_mark_eV": -5.1}}, "shares_within_0.3_eV_of_the_valence_band_top_percent": {"Pu 5f": 97, "Br 4p": 1, "Pu 6d": 1, "the rest": 1}, "shares_within_0.3_eV_of_the_conduction_band_bottom_percent": {"Pu 6d": 66, "Pu 5f": 10, "Br 4p": 5, "Cl 3p": 2, "the rest": 17}, "shares_of_the_highest_filled_state_percent": {"Pu 5f": 93, "Br 4p": 4, "Cl 3p": 1, "Pu 6d": 1}, "shares_of_the_lowest_empty_state_percent": {"Pu 6d": 74, "Br 4p": 5, "Pu 5f": 3, "Cl 3p": 1, "the rest": 18}, "other_spins_edge_below_the_valence_band_top_eV": 4.27, "other_spins_edge_above_the_conduction_band_bottom_eV": 0.51, "top_and_bottom_have_opposite_spins": false}, "structure": {"cell": {"a": 17.1, "b": 4.634, "c": 11.359, "beta": 115.26}, "sites": [["Pu", "4i", 0.1126, 0, 0.4251], ["Pu", "4i", 0.3561, 0, 0.17], ["Br", "4i", 0.1604, 0, 0.0147], ["Br", "4i", 0.2824, 0, 0.3893], ["Br", "4i", 0.4478, 0, 0.7661], ["Cl", "4i", 0.0747, 0, 0.6563]], "relaxed_in": "r²SCAN+U (U = 1 eV on Pu)", "starting_structure": "a calculated one from the Alexandria database"}, "ground_state": {"method": "r²SCAN+U", "program": "dft", "energy_above_hull_meV_per_atom": 0, "magnetic_order": "ferromagnetic"}, "notes_on_the_results": {"notes": ["Part of Pu 6d lies far down, among the s bands, which pull its lower mark down to −8.7 eV, so that isn't given as a value.", "The remaining notes are on the crystal's structure and ground state.", "The lowest calculated mixture of competing phases rests on the fitted energy of Pu, with which that metal's compounds can be off by 1 eV for each of its atoms. Alloys and other metal-rich compounds of Pu are left out in r²SCAN+U, and one of them might lower the mixture.", "The ground state's moments on plutonium are the spins alone, without the orbital moments that spin–orbit coupling brings. The real moments on plutonium, and their order, may be quite different, or they may vanish.", "The electrons with a U may settle in several states, and this is the lowest that a search found in this cell."]}, "run_times": {"this_property": ["r²SCAN+U single point with density of states (12 atoms, 7×7×7 k-mesh, 13×13×13 k-mesh for the density of states, spin-polarised): 5.5 min on 16 vCPUs (Intel Xeon)."]}}